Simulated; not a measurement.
{"formula": "PbBi2Nb2O9", "space_group": "Cmc2_1", "property": "piezoelectric response", "method": {"name": "r²SCAN, from the Berry phases and stresses of strained cells, the Born charges and the vibrations at Γ, at 0 K", "program": "dft", "known_error": "In our tests of r²SCAN on three crystals like wurtzite, d₃₃ was 2 to 20% from the measured one, and a soft crystal's coefficients, or those whose electrons' and atoms' parts largely cancel, can be much further off."}, "notes": ["The coefficients are the independent ones of one domain, in Voigt's notation, with x along a and y in the plane of a and b. e is for a held strain, and d for a free crystal. Both change sign in the inverted crystal.", "The values leave out spin–orbit coupling."], "values": {"largest_longitudinal_e_C_per_m2": 7.41, "largest_longitudinal_d_pC_per_N": 166, "largest_shear_d_pC_per_N": 390, "size_of_hydrostatic_d_pC_per_N": 52.1, "largest_longitudinal_g_mV_m_per_N": 92.2, "largest_thickness_coupling_k2_percent": 53.5, "largest_shear_thickness_coupling_k2_percent": 79.4, "largest_clamped_film_e31f_C_per_m2": 8.28, "largest_harvesting_figure_GPa": 42.9, "e_C_per_m2": {"e15": 2.63, "e24": 6.18, "e31": 1.35, "e32": 3.28, "e33": 5.32}, "d_pC_per_N": {"d15": 46.3, "d24": 390, "d31": -8.7, "d32": 18.2, "d33": 42.6}, "elastic_constants_GPa": {"C11": 110, "C12": 54.1, "C13": 31.1, "C22": 178, "C23": 12.0, "C33": 126, "C44": 15.8, "C55": 56.8, "C66": 55.1}}, "structure": {"cell": {"a": 24.987, "b": 5.599, "c": 5.64}, "sites": [["Pb", "4a", 0, 0.2457, 0], ["Bi", "8b", 0.2001, 0.2788, 0.062], ["Nb", "8b", 0.0848, 0.2496, 0.4782], ["O", "4a", 0, 0.2095, 0.4309], ["O", "8b", 0.071, 0.4879, 0.7079], ["O", "8b", 0.0858, 0.0204, 0.1792], ["O", "8b", 0.158, 0.3081, 0.4372], ["O", "8b", 0.2498, 0.0199, 0.2608]], "relaxed_in": "r²SCAN", "starting_structure": "a calculated one from the Materials Project"}, "ground_state": {"method": "r²SCAN", "program": "dft", "energy_above_hull_meV_per_atom": 0, "magnetic_order": "none"}, "notes_on_the_results": {"notes": ["The longitudinal e is largest in size along (x, y, z) = (0.00, 0.70, 0.71), at +7.41 C/m². Of that, −0.23 comes from the electrons with the atoms held, and +7.64 from the atoms' shifts.", "A plate's most nearly longitudinal thickness vibration has a coupling k² of up to 53.5%, with the plate's normal along (x, y, z) = (0.00, 0.63, 0.78). Along it, the static permittivity with the cell held is 55.1, and the stiffness against stretching is 95 GPa. A shear thickness vibration's k² is up to 79.4%, with the normal along b. Its motion is along (x, y, z) = (0.00, 0.00, 1.00), with an e of 6.18 C/m² in size and a stiffness at zero field of 15.8 GPa. The static permittivity along that normal is 70.6.", "In a film that its substrate holds in the plane, the transverse coefficient e₃₁,f, which is the charge on its faces for a stretch in the plane, is up to 8.28 C/m² in size, with the film's normal along (x, y, z) = (0.00, 0.93, 0.37). With that normal, e₃₁,f is −8.28 C/m² for a stretch along (x, y, z) = (0.00, −0.37, 0.93), against −2.17 for one across that. Of the −8.28, +0.32 comes from the electrons with the atoms held, and −8.60 from the atoms' shifts. The harvesting figure e₃₁,f²/ε is up to 42.9 GPa, with the normal along (x, y, z) = (0.00, 0.86, 0.50), where e₃₁,f is 7.81 C/m² in size and the film's relative permittivity is 161.", "In size, the largest longitudinal d is 166 pC/N, along (x, y, z) = (0.00, 0.79, 0.61). The largest voltage coefficient g of a plate with electrodes on its faces, which is d over the free crystal's permittivity, both along its normal, is 92.2 mV m/N, along (x, y, z) = (0.00, 0.54, 0.84). The largest shear coefficient of any cut is 390 pC/N in size, with the field along b, and the shear in a plane that contains the field. The hydrostatic coefficient, which is the polarisation that an equal pressure on all sides gives, is 52.1 pC/N in size. For a field along the polar axis, in whichever sense gives the larger result, the least of the three principal strain coefficients is −8.7 pC/N.", "The remaining notes are on the crystal's structure and ground state.", "Without spin–orbit coupling, a wide gap in r²SCAN of an oxide of Bi is typically within about 10% of the measured edge of absorption."]}, "run_times": {"this_property": ["r²SCAN DFPT Γ-point phonons, permittivity and Born charges with their ground state (28 atoms, 36 k-points, further k-points of its own for the field's response): 9 s on one H100 GPU.", "r²SCAN DFPT Γ-point phonons with their ground state (28 atoms, 100 k-points): 3.3 min on 16 vCPUs (AMD EPYC).", "r²SCAN single point with Berry-phase polarisation, 7 runs (28 atoms, 5×5×5 k-mesh): 10 to 34 s each on 16 vCPUs (AMD EPYC), summing to 2.5 min.", "Together these used 94 vCPU-minutes and 9 s of an H100."]}}